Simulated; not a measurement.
{"formula": "Sm2ReO5", "space_group": "P4/n", "property": "orbital make-up of the electronic states", "method": {"name": "r²SCAN, with Löwdin's projections of the states", "program": "our DFT code", "known_error": "In our tests on 61 crystals, our DFT code and VASP agreed within 0.05 eV on a centre and 1 point on a share nine times in ten, but another choice of orbitals often changes a share by 10 to 60% of itself, and typically moves a centre by 0.1 eV, or by 0.3 for an early metal's d and 0.7 for a metal's p."}, "notes": ["Our DFT code projects the states on free atoms' orbitals, made orthogonal by Löwdin's method, and our own script averages over energy, so counts and shares are approximate.", "A shell's centre is the mean energy of the middle 80% of its filled states, over all its element's atoms, and its marks are the means around their 10% and 90% points. Its count includes its share of the bonds, so a formally empty shell has one too.", "What a shell has below the lowest energy that is counted, as in the 2s bands of N, O and F, is left out, so its count can be short.", "Energies are from the valence-band top, and states are counted down to −12 eV. A shell may have gaps between its marks, so its centre is a mean and needn't be a level. Weight in a distant band can pull a mark far out, and the centre too.", "The shares of the highest filled and the lowest empty state are means over any states that are degenerate with them. Those within 0.3 eV can differ, since a flatter band nearby can outweigh that state.", "The rest of the states lies in shells that aren't named, such as most elements' outer s, or in no orbital, as between the atoms. Most metals' empty p shells aren't projected on, so their neighbours' counts and shares take in part of that weight.", "The d shell of Sm is wide enough to take in part of the neighbours' states, so its weight in the filled states can be too high.", "These states are calculated without spin–orbit coupling, which would split Re 5d.", "The remaining notes are on the crystal's structure and ground state.", "Sm is calculated as trivalent, with its 4f electrons held in the core, so their moment and levels are left out. Its PAW file is pslibrary's, regenerated with an added f projector that was set by agreement with VASP.", "Sm's empty 4f level may really lie below the conduction band, and narrow the gap.", "The gap in r²SCAN is typically 20 to 30% too narrow, by our tests.", "With spin–orbit coupling a gap in r²SCAN is usually too narrow, so it needn't be nearer the real one than the gap without.", "The ground state's values with spin–orbit coupling are our DFT code's without it, plus the changes that VASP finds in r²SCAN, since our DFT code can't add it with our PAW files that hold 4f electrons in the core."], "caution": "The crystal's structure or ground state is in some doubt; see the notes after the results.", "values": {"filled_shells": {"Sm 5d": {"electrons_per_atom": 1.2, "centre_eV": -3.85, "lower_mark_eV": -6.0, "upper_mark_eV": -2.1}, "Re 5d": {"electrons_per_atom": 4.6, "centre_eV": -4.57, "lower_mark_eV": -6.2, "upper_mark_eV": -0.3}, "O 2p": {"electrons_per_atom": 4.9, "centre_eV": -3.49, "lower_mark_eV": -5.9, "upper_mark_eV": -1.7}}, "shares_within_0.3_eV_of_the_valence_band_top_percent": {"O 2p": 54, "Re 5d": 40, "Sm 5d": 3, "the rest": 3}, "shares_within_0.3_eV_of_the_conduction_band_bottom_percent": {"Re 5d": 60, "O 2p": 25, "Sm 5d": 12, "the rest": 3}, "shares_of_the_highest_filled_state_percent": {"O 2p": 59, "Re 5d": 38, "Sm 5d": 1, "the rest": 2}, "shares_of_the_lowest_empty_state_percent": {"Re 5d": 59, "O 2p": 21, "Sm 5d": 17, "the rest": 4}}, "structure": {"origin_choice": 2, "cell": {"a": 8.633, "c": 5.76}, "sites": [["Sm", "8g", 0.0996, 0.6078, 0.2495], ["Re", "2c", 0.25, 0.25, 0.1537], ["Re", "2c", 0.25, 0.25, 0.5411], ["O", "2a", 0.25, 0.75, 0], ["O", "2b", 0.25, 0.75, 0.5], ["O", "8g", 0.0504, 0.3411, 0.1005], ["O", "8g", 0.0507, 0.1605, 0.6029]], "relaxed_in": "r²SCAN", "starting_structure": "a calculated one from the Materials Project"}, "ground_state": {"method": "r²SCAN", "program": "our DFT code", "energy_above_hull_meV_per_atom": 0, "magnetic_order_without_4f_moments": "none"}, "notes_on_the_results": {"notes": ["The remaining notes are on the crystal's structure and ground state.", "The ground state's band edges weren't searched for again with spin–orbit coupling, so its gap with that may be too wide."]}, "run_times": {"this_property": ["Our DFT code, r²SCAN single point with density of states (32 atoms, 45 k-points, 490-point k-mesh for the density of states): 51 s on 16 vCPUs (AMD EPYC)."]}}